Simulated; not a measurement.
{"reaction": "[V(H₂O)₆]³⁺ + H₂PO₄⁻ ⇌ [V(H₂PO₄)(H₂O)₅]²⁺ + H₂O", "what": "Binding of H₂PO₄⁻, to give V(III) with 1 × phosphate, at a net charge of +2", "ligand": {"name": "phosphate", "as_a_neutral_molecule": "H₃PO₄", "SMILES_without_its_movable_protons,_and_with_its_donors_numbered": "[O-:1]P([O-:2])([O-:3])=[O:4]"}, "about": "An equilibrium in water at 25 °C and infinite dilution, of the sort that decides what wet etches, cleans and polishes dissolve and keep in solution. A complex here has one central atom, and is given in its lowest form found, with whatever number of bound waters that has. Ions and ligands are crossed to fill series, so many of these species would really precipitate, polymerise or react further, or form too slowly to be seen, and none of that is considered.", "series": ["Binding of H₂PO₄⁻, to give M(III) with 1 × phosphate, at a net charge of +2", "Binding of L, with a charge of −1, to give V(III) with 1 × L, at a net charge of +2", "Binding of H₂PO₄⁻, to give V(III) with n × phosphate, at a net charge of +3 − n"], "method": {"solvent": "There are two models of the water, both inside a continuum. The fuller one gives each solute 12 explicit outer waters, beyond any that are bound to its centre. The other has no outer waters. The continuum has no hydrogen bonds, and hydrates small or highly charged ions too weakly, so without outer waters a reaction that neutralises charge is often too favourable by many powers of ten.", "structures": "The learned potential OrbMol-v2, with a cheap continuum and corrections from DFT, searched the number of bound waters, the donors, the protons' places, the shape and the conformation. The lowest forms were then relaxed in B3LYP-D4 by PySCF, in C-PCM water with SMD's radii, with def2-SVP on H to F, def2-TZVP on heavier atoms (less the main groups' f functions), and diffuse functions on N, chalcogens and halogens. They were ranked by their free energy in ωB97M-V, the main method, less 8 kJ/mol for each bound water, which is our estimate of its gain from outer waters. The lowest was given outer waters, as were any close second and any likely form with one or two more bound waters, which may last only among outer ones. The lowest of those was then taken, by that method and the potential's vibrations, or by DFT's own where those were in doubt. It's used in every method. The model with no outer waters uses the form from which that cluster was begun, which needn't be its own lowest. Except under its clusters, a species is described below as it is with no outer waters.", "outer_waters": "The learned potential searched about 250 arrangements of the outer waters on that form, and B3LYP-D4 relaxed the whole of the likeliest cluster in which the solute keeps its protons and ligands. Its vibrations are from one-sided differences of DFT's forces, less the potential's estimate of their anharmonic error. A solute X has the chemical potential of X(H₂O)₁₂, less that of (H₂O)₁₂ at a twelfth of the liquid's concentration. One minimum so stands for the liquid's many arrangements. Bound waters may come off as it relaxes, which leaves more than 12 outer ones, and those further ones are subtracted at water's own chemical potential. The solute's conformation isn't searched again among the waters, so it may keep an inner hydrogen bond that they would really open. A free ligand, or an ion with only water's ligands, usually has the mean of two or three independent searches. Any CCSD(T) value with outer waters is ωB97M-V's, plus what CCSD(T) changes in the reaction without them, in which each proton is for this counted as H₃O⁺ less H₂O. There is none if a species has another form among the waters.", "free_energies": "All methods share the terms for nuclear motion: a rigid rotor with B3LYP-D4's unscaled harmonic vibrations, from differences of its forces, with Grimme's free-rotor entropy for modes under about 100 cm⁻¹. Small imaginary wavenumbers, which waters' nearly free turns often give, count as real. The terms include the spin's multiplicity and the symmetry number, which for a complex and its clusters is that of its donors on the nearest ideal polyhedron, halved if it's chiral and its ligand isn't. A linear complex has the whole molecule's, if that is larger. Other forms, conformers and orbital degeneracy aren't counted. Solutes are at 1 mol/L, and water is the pure liquid.", "energies": "Final energies are single points by PySCF, in the def2-TZVPD basis with density fitting, in SMD's continuum of water at 25 °C, with SMD18's radii for Br and I and at least 2 Å for each metal. Elements past Kr have def2's scalar-relativistic core potentials, and there is no other relativity, no spin–orbit coupling and no counterpoise correction. The second continuum is C-PCM, with 1.2 times the van der Waals radii (1.32 Å for H, and at least 2.4 Å for metals) and no surface tensions. The values in a vacuum are on the same structures. There most ions with two or more negative charges don't bind their last electrons, which only the basis holds in. Open shells are unrestricted. Several fillings of the centre's open shell were tried where its levels lie close.", "water": "With outer waters, a water molecule's chemical potential is the step from (H₂O)₁₂ to (H₂O)₁₃, by the means of about 16 searches of each. Without them, it's that of one molecule in the continuum, at 55.34 mol/L.", "properties": "Charges, spins and Wiberg's bond orders are of ωB97M-V's orbitals in SMD, in intrinsic atomic orbitals that are built on the free atoms' Hartree–Fock orbitals. The frontier levels are that calculation's too, where the lowest empty one is often a diffuse state, and the dipole is about the centre of mass.", "tests": "Of 464 species that were searched again with twice the starts, 13 came out over 14 kJ/mol lower with outer waters, which is 2.5 powers of ten in a constant, and 13 as much higher. The largest fall was 25 kJ/mol. Of 925 searches of outer waters on ions that had several, 1 ended over 25 kJ/mol above their middle one, or the lower of two. Such a stray is left out, but wouldn't be noticed in a complex with a ligand, which nearly always has only one. In 189 reactions with no outer waters, ωB97M-V/def2-QZVPPD was 2.9 kJ/mol from the main method on average (4.2% of their free energies' mean size). In 189 reactions with no outer waters, ωB97M-V by Psi4 was 0.9 kJ/mol from the main method on average (1.3% of their free energies' mean size).", "runs": "The runs below include those on rival forms, whose warnings needn't apply to the forms that are used."}, "results": [{"model": "with 12 outer waters", "equation": "[V(H₂O)₆]³⁺ + H₂PO₄⁻ ⇌ [V(H₂PO₄)(H₂O)₅]²⁺ + H₂O", "known_error": "Against 553 binding constants that were measured, or follow from measured constants, ωB97M-V's values with 12 outer waters were 2.5 powers of ten off on average (50% of their mean size), with a mean error of +1.8. The other methods' average misses were: PBE0-D3(BJ) 3.3, r²SCAN-D4 2.9, CCSD(T) 2.5 (on 131). Between like-charged cases that differ only in the ion or the ligand, the 2741 changes were off by 67% of their measured mean size, and 92% of the 1754 of a power of ten or more had the right sign. Within one oxidation state, the 2708 changes were off by 67% of their measured mean size, and 92% of the 1736 of a power of ten or more had the right sign. The check of ωB97M-V, whose marks were 2 powers of ten, 50% and 85%, was missed. For the 270 with a ligand that we class, like this one, as binding by one donor, the mean error was +0.3, with a standard deviation of 1.9. For the 51 with this case's charges, the mean error was +0.3, with a standard deviation of 2.1. For the 30 with this ligand, the mean error was −0.5, with a standard deviation of 2.0. Too few have this ion to give an error for those.", "scatter": "Independent searches of one solute's outer waters scatter by about 6 kJ/mol, which here is a standard deviation of about 1.3 in the value.", "log₁₀ K of binding": {"ωB97M-V": -0.3, "PBE0-D3(BJ)": 1.2, "r²SCAN-D4": 0.2}, "agreement": "The 3 methods differ in sign, and span 1.5. They share the structures and the model of the water, whose errors aren't in that spread."}, {"model": "with no outer waters", "equation": "[V(H₂O)₆]³⁺ + H₂PO₄⁻ ⇌ [V(H₂PO₄)(H₂O)₅]²⁺ + H₂O", "known_error": "Against 553 binding constants that were measured, or follow from measured constants, ωB97M-V's values with no outer waters were 9.3 powers of ten off on average (185% of their mean size), with a mean error of +9.3. The other methods' average misses were: PBE0-D3(BJ) 10.0, r²SCAN-D4 10.1, LC-ωPBE-D3(BJ) 10.4, CCSD(T) 9.1 (on 188). Between like-charged cases that differ only in the ion or the ligand, the 2741 changes were off by 121% of their measured mean size, and 93% of the 1754 of a power of ten or more had the right sign. Within one oxidation state, the 2708 changes were off by 120% of their measured mean size, and 93% of the 1736 of a power of ten or more had the right sign. The check of ωB97M-V, whose marks were 2 powers of ten, 50% and 85%, was missed. For the 270 with a ligand that we class, like this one, as binding by one donor, the mean error was +6.9, with a standard deviation of 5.1. For the 51 with this case's charges, the mean error was +10.5, with a standard deviation of 5.4. For the 30 with this ligand, the mean error was +6.5, with a standard deviation of 3.8. Too few have this ion to give an error for those.", "log₁₀ K of binding": {"ωB97M-V": 11.3, "PBE0-D3(BJ)": 12.1, "r²SCAN-D4": 12.2, "LC-ωPBE-D3(BJ)": 11.5}, "agreement": "The 4 methods agree in sign, and span 0.9, or 8% of ωB97M-V's value. They share the structures and the model of the water, whose errors aren't in that spread.", "in_another_continuum": {"ωB97M-V in C-PCM": 19.1}}], "free_energy's_parts_kJ_per_mol": {"ωB97M-V energy in a vacuum": -1365.9, "ωB97M-V SMD solvation": 1277.4, "B3LYP-D4 nuclear motion, with spin and symmetry": 23.8, "total with no outer waters": -64.6, "ωB97M-V change to the model with outer waters": 66.5, "total with 12 outer waters": 1.9}, "species": [{"species": "[V(H₂O)₆]³⁺", "spin": "triplet", "spins_tried": ["triplet"], "ωB97M-V_⟨S²⟩": 2.004, "coordination_number": 6, "shape": "octahedral", "bonds_to_the_centre": [{"donor": "H₂O", "B3LYP-D4_lengths_Å": [2.014, 2.016, 2.017, 2.018, 2.018, 2.019], "ωB97M-V_bond_orders": [0.4, 0.39, 0.39, 0.39, 0.39, 0.39]}], "ωB97M-V_charges_e": {"V": 1.59, "H₂O, on average": 0.24}, "ωB97M-V_spin_on_the_centre": 1.97, "most_positive_proton": {"on": "O", "ωB97M-V_charge_e": 0.457, "B3LYP-D4_bond_length_Å": 0.973}, "ωB97M-V_levels_eV": {"highest filled": -11.356, "lowest empty": -1.469}, "ωB97M-V_dipole_D": 0.09, "ωB97M-V_SMD_solvation_energy_kJ_per_mol": -1958.1, "B3LYP-D4_zero_point_energy_kJ_per_mol": 390.8, "B3LYP-D4_symmetric_stretch_of_the_bonds_to_the_centre_cm⁻¹": 462, "symmetry_number": 24, "searched": {"relaxations by the learned potential": 396, "constitutions ranked by DFT": 11, "forms that DFT began to relax": 12}, "other_forms": [{"form": "[V(H₂O)₇]³⁺", "spin": "triplet", "shape": "capped octahedral", "donors": {"H₂O": 7}, "free_energy_above_it_with_no_outer_waters_kJ_per_mol": {"ωB97M-V": 31.0, "PBE0-D3(BJ)": 37.1, "r²SCAN-D4": 25.1, "LC-ωPBE-D3(BJ)": 40.8}}], "its_clusters_with_outer_waters": [{"hydrogen_bonds_given_to_the_outer_waters": 12, "hydrogen_bonds_taken_from_them": 0, "ωB97M-V_charge_on_them_e": 1.01, "B3LYP-D4_bonds_to_the_centre_Å": {"H₂O": [1.997, 2.002, 2.017, 2.025, 2.027, 2.049]}, "ωB97M-V_chemical_potential_less_that_with_no_outer_waters_kJ_per_mol": -100.6}, {"hydrogen_bonds_given_to_the_outer_waters": 12, "hydrogen_bonds_taken_from_them": 0, "ωB97M-V_charge_on_them_e": 1.0, "B3LYP-D4_bonds_to_the_centre_Å": {"H₂O": [1.995, 2.015, 2.022, 2.028, 2.03, 2.049]}, "ωB97M-V_chemical_potential_less_that_with_no_outer_waters_kJ_per_mol": -93.8}, {"hydrogen_bonds_given_to_the_outer_waters": 12, "hydrogen_bonds_taken_from_them": 0, "ωB97M-V_charge_on_them_e": 1.02, "B3LYP-D4_bonds_to_the_centre_Å": {"H₂O": [1.991, 2.0, 2.016, 2.017, 2.039, 2.046]}, "ωB97M-V_chemical_potential_less_that_with_no_outer_waters_kJ_per_mol": -111.9}]}, {"species": "H₂PO₄⁻", "spin": "singlet", "the_ligands'_movable_protons_are_on": {"phosphoryl O": 2}, "most_positive_proton": {"on": "O", "ωB97M-V_charge_e": 0.425, "B3LYP-D4_bond_length_Å": 0.972}, "ωB97M-V_most_negative_donor's_charge_e": -1.15, "ωB97M-V_levels_eV": {"highest filled": -10.237, "lowest empty": 0.925}, "ωB97M-V_dipole_D": 7.3, "ωB97M-V_SMD_solvation_energy_kJ_per_mol": -314.3, "B3LYP-D4_zero_point_energy_kJ_per_mol": 95.9, "symmetry_number": 1, "searched": {"relaxations by the learned potential": 176, "constitutions ranked by DFT": 1, "forms that DFT began to relax": 2}, "its_clusters_with_outer_waters": [{"hydrogen_bonds_given_to_the_outer_waters": 2, "hydrogen_bonds_taken_from_them": 7, "ωB97M-V_charge_on_them_e": -0.21, "ωB97M-V_chemical_potential_less_that_with_no_outer_waters_kJ_per_mol": -25.5}, {"hydrogen_bonds_given_to_the_outer_waters": 2, "hydrogen_bonds_taken_from_them": 8, "ωB97M-V_charge_on_them_e": -0.24, "ωB97M-V_chemical_potential_less_that_with_no_outer_waters_kJ_per_mol": -30.9}, {"hydrogen_bonds_given_to_the_outer_waters": 2, "hydrogen_bonds_taken_from_them": 6, "ωB97M-V_charge_on_them_e": -0.21, "ωB97M-V_chemical_potential_less_that_with_no_outer_waters_kJ_per_mol": -27.9}]}, {"species": "[V(H₂PO₄)(H₂O)₅]²⁺", "spin": "triplet", "spins_tried": ["triplet"], "ωB97M-V_⟨S²⟩": 2.005, "coordination_number": 6, "shape": "octahedral", "opposite_each_other": ["H₂O and H₂O", "H₂O and H₂O", "H₂O and phosphoryl O of H₂PO₄"], "bonds_to_the_centre": [{"donor": "phosphoryl O of H₂PO₄", "B3LYP-D4_lengths_Å": [1.928], "ωB97M-V_bond_orders": [0.57]}, {"donor": "H₂O", "B3LYP-D4_lengths_Å": [2.031, 2.037, 2.047, 2.051, 2.055], "ωB97M-V_bond_orders": [0.38, 0.36, 0.37, 0.37, 0.34]}], "ωB97M-V_charges_e": {"V": 1.55, "H₂PO₄": -0.53, "H₂O, on average": 0.2}, "ωB97M-V_spin_on_the_centre": 1.97, "the_ligands'_movable_protons_are_on": {"phosphoryl O": 2}, "most_positive_proton": {"on": "O", "ωB97M-V_charge_e": 0.454, "B3LYP-D4_bond_length_Å": 0.973}, "ωB97M-V_levels_eV": {"highest filled": -10.688, "lowest empty": -1.062}, "ωB97M-V_dipole_D": 18.76, "ωB97M-V_SMD_solvation_energy_kJ_per_mol": -964.2, "B3LYP-D4_zero_point_energy_kJ_per_mol": 430.9, "symmetry_number": 4, "searched": {"relaxations by the learned potential": 220, "constitutions ranked by DFT": 19, "forms that DFT began to relax": 9}, "B3LYP-D4_harmonic_wavenumbers_cm⁻¹": "34i 51 70 94 130 135 144 157 164 170 176 187 202 205 216 224 243 265 282 291 331 349 365 372 381 412 422 431 442 446 479 492 532 556 623 654 663 681 772 834 889 927 971 1015 1036 1194 1576 1580 1585 1596 1599 3238 3610 3719 3721 3724 3725 3738 3762 3766 3797 3801 3803", "B3LYP-D4_atoms_Å": "V 0.000 0.000 0.000; O 0.422 1.285 1.374; P -0.492 1.973 2.403; O -1.259 3.041 1.495; O -1.405 1.064 3.144; O 0.395 2.773 3.435; O 1.590 0.615 -1.148; O -1.319 1.316 -0.848; O 1.255 -1.370 0.821; O -0.455 -1.253 -1.540; O -1.525 -0.751 1.147; H -1.554 2.098 -0.306; H 0.986 -1.884 1.601; H -1.654 -0.241 1.994; H -1.327 -1.676 -1.611; H 2.220 1.239 -0.749; H -1.978 3.531 1.935; H -1.145 1.633 -1.751; H 1.424 0.924 -2.056; H 1.808 -1.943 0.264; H 0.202 -1.855 -1.929; H -2.399 -0.824 0.726; H 1.009 3.429 3.058", "its_clusters_with_outer_waters": [{"hydrogen_bonds_given_to_the_outer_waters": 9, "hydrogen_bonds_taken_from_them": 3, "ωB97M-V_charge_on_them_e": 0.8, "B3LYP-D4_bonds_to_the_centre_Å": {"phosphoryl O of H₂PO₄": [1.945], "H₂O": [1.983, 2.033, 2.038, 2.075, 2.083]}, "ωB97M-V_chemical_potential_less_that_with_no_outer_waters_kJ_per_mol": -72.7}], "the_first_cluster's_B3LYP-D4_atoms_Å": "V 0.000 0.000 0.000; O 0.392 1.530 1.136; P -0.517 2.390 2.027; O -1.367 3.245 0.988; O -1.399 1.604 2.949; O 0.384 3.372 2.847; O 1.403 0.669 -1.319; O -1.564 1.073 -0.841; O 1.462 -1.090 0.898; O -0.418 -1.489 -1.241; O -1.360 -0.704 1.413; H -1.661 1.978 -0.484; H 1.218 -1.674 1.632; H -1.456 -0.042 2.141; H -1.308 -1.584 -1.706; H 1.767 1.583 -1.150; H -2.269 3.630 1.299; H -1.659 1.104 -1.840; H 1.195 0.624 -2.292; H 2.158 -1.564 0.332; H 0.271 -1.993 -1.761; H -2.269 -0.809 1.033; H 1.219 3.722 2.363; O 3.197 -2.307 -0.606; H 2.662 -2.512 -1.411; H 3.900 -1.709 -0.904; O 0.840 0.615 -3.948; H 1.143 -0.204 -4.412; H 1.259 1.353 -4.417; O -4.118 1.668 2.840; H -3.134 1.570 2.889; H -4.401 1.002 2.195; O -2.726 -1.600 -2.476; H -3.284 -1.358 -1.707; H -2.587 -0.756 -2.957; O -3.669 -0.615 -0.010; H -4.564 -0.427 0.313; H -3.295 0.240 -0.300; O -3.652 4.105 1.753; H -4.224 4.328 1.002; H -4.008 3.254 2.122; O 2.237 3.179 -0.907; H 2.903 3.487 -1.541; H 1.395 3.660 -1.136; O 1.408 -2.851 -2.598; H 1.203 -3.795 -2.680; H 1.522 -2.516 -3.521; O -1.808 0.872 -3.447; H -0.870 0.800 -3.759; H -2.224 1.569 -3.976; O -0.141 4.380 -1.289; H -0.607 4.054 -0.491; H -0.623 3.989 -2.034; O 2.515 4.157 1.644; H 2.479 3.822 0.713; H 2.580 5.122 1.569; O 1.654 -1.741 -5.085; H 1.071 -2.104 -5.773; H 2.543 -1.746 -5.476"}], "run_times": ["a search by a learned potential (OrbMol-v2, with a cheap continuum), with single points by B3LYP-D4 in C-PCM water in PySCF, 3 runs (3 to 22 atoms): 18 to 143 s each on 8 vCPUs (AMD EPYC).", "relaxation of the likeliest forms by B3LYP-D4 in C-PCM water, in PySCF, 2 runs (22 atoms): 965 to 1,194 s each on 8 vCPUs (AMD EPYC, Intel Xeon).", "a search by a learned potential (OrbMol-v2, with a cheap continuum), with single points and forces by B3LYP-D4 in C-PCM water in PySCF, 2 runs (22 atoms): 249 to 253 s each on 8 vCPUs (AMD EPYC).", "relaxation of the likeliest forms by B3LYP-D4 in C-PCM water, in PySCF, 2 runs (3 to 7 atoms): 17 to 50 s each on 4 vCPUs (AMD EPYC).", "vibrations by B3LYP-D4 in C-PCM water, in PySCF, 2 runs (3 to 7 atoms): 5 to 67 s each on 4 vCPUs (AMD EPYC).", "def2-TZVPD single points in PySCF, in four functionals in SMD water, and in ωB97M-V also in C-PCM and a vacuum, 10 runs (3 to 23 atoms): 11 to 1,680 s each on 4 vCPUs (AMD EPYC, Intel Xeon).", "vibrations by B3LYP-D4 in C-PCM water, in PySCF, 3 runs (19 to 23 atoms): 336 to 1,208 s each on 16 vCPUs (AMD EPYC, Intel Xeon).", "a search of outer waters by a learned potential (OrbMol-v2, with a cheap continuum), 7 runs (43 to 59 atoms): 601 to 1,092 s each on 32 vCPUs (AMD EPYC, Intel Xeon).", "relaxation with outer waters by B3LYP-D4 in C-PCM water, in PySCF, 6 runs (43 to 55 atoms): 320 to 1,602 s each on 16 vCPUs (AMD EPYC, Intel Xeon).", "vibrations with outer waters by B3LYP-D4 in C-PCM water, in PySCF, 17 runs (43 to 59 atoms): 1,238 to 2,643 s each on 32 vCPUs (AMD EPYC, Intel Xeon).", "def2-TZVPD single points in PySCF, in three functionals in SMD water, 6 runs (43 to 55 atoms): 411 to 1,705 s each on 16 vCPUs (AMD EPYC, Intel Xeon).", "a search by a learned potential (OrbMol-v2, with a cheap continuum), with single points and forces by B3LYP-D4 in C-PCM water in PySCF (26 atoms): 723 s on 16 vCPUs (Intel Xeon).", "relaxation of the likeliest forms by B3LYP-D4 in C-PCM water, in PySCF (26 atoms): 1,818 s on 16 vCPUs (Intel Xeon).", "def2-TZVPD single points in PySCF, in four functionals in SMD water, and in ωB97M-V also in C-PCM and a vacuum (26 atoms): 997 s on 8 vCPUs (AMD EPYC).", "relaxation with outer waters by B3LYP-D4 in C-PCM water, in PySCF (59 atoms): 2,307 s on 32 vCPUs (Intel Xeon).", "def2-TZVPD single points in PySCF, in three functionals in SMD water (59 atoms): 1,127 s on 32 vCPUs (AMD EPYC)."]}